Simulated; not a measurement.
{"formula": "AgCuF4", "space_group": "P2_1/c", "property": "refractive index and optical absorption", "method": {"name": "r²SCAN by independent particles, moved to HSE06's gap, without excitons, local fields, phonons or spin–orbit coupling", "program": "dft", "known_error": "We have no test on magnets, and in our tests on 54 other crystals with direct gaps over 1.2 eV, it missed the refractive index measured below the gap by 3% on average."}, "notes": ["HSE06 can hold up moments and open a false gap in a compound of more than divalent copper that is really a metal.", "The onsets share the error of HSE06's gap. In our tests on 44 magnetic insulators of 3d metals, HSE06 missed the measured gap, mostly an edge of absorption, by 0.7 eV on average, and was usually too wide.", "The remaining notes are on the crystal's structure and ground state.", "r²SCAN can choose the wrong magnetic order, or give one to a crystal that really has none."], "caution": "Some of these results are doubtful; see the notes after them.", "values": {"refractive_index_at_long_wavelengths": 2.22, "electronic_permittivity": 4.95, "refractive_index_at_589_nm": 3.07, "refractive_index_at_589_nm_by_polarisation": {"nearly perpendicular to the ab plane": 2.01, "at 4° from a": 3.34, "along b": 3.63}, "birefringence_at_long_wavelengths": 0.627, "birefringence_at_589_nm": 1.617, "abbe_number": null, "onset_of_direct_absorption_at_1_per_μm_eV": 2.27, "onset_above_band_gap_eV": 0.11, "onset_of_direct_absorption_at_10_per_μm_eV": 2.28, "direct_absorption_at_589_nm_per_μm": 0, "efficiency_of_an_ideal_solar_cell_0.5_μm_thick_by_direct_absorption_percent": 16.0}, "structure": {"cell": {"a": 5.592, "b": 5.127, "c": 5.709, "beta": 107.51}, "sites": [["Ag", "2a", 0, 0, 0], ["Cu", "2d", 0.5, 0, 0.5], ["F", "4e", 0.1898, 0.1708, 0.4346], ["F", "4e", 0.3532, 0.6864, 0.7015]], "relaxed_in": "r²SCAN", "starting_structure": "a calculated one, made by putting other elements into a structure from the Materials Project or the Crystallography Open Database and relaxing it with the learned potential PET-OMat"}, "ground_state": {"method": "r²SCAN", "program": "dft", "energy_above_hull_meV_per_atom": 12, "magnetic_order": "antiferromagnetic", "kind_of_order_is_decided_in_this_method": false}, "notes_on_the_results": {"notes": ["Every transition is moved up by 1.97 eV, which makes the least direct gap 2.27 eV, as in HSE06. The band gap in HSE06 is 2.16 eV, and without phonons nothing is absorbed between the two.", "The transition across r²SCAN's least direct gap is weak: its Kane energy 2|p|²/m is 0.10 eV, as a mean over polarisations. No transition at that point up to 3.0 eV higher has a mean Kane energy of 1 eV. But absorption is strong just above that gap, so the transition across the least direct gap doesn't describe the edge.", "The polarisations' onsets lie close together: their spread, from where one reaches 1 per μm to where all do, is 0.04 eV.", "Up to 9 eV, the mean ε₂, smoothed, has 6 peaks, of which the lowest in energy and the most prominent are 14 at 2.5 eV, 5.1 at 3.2 eV, 3.3 at 4.2 eV and 1.6 at 5.8 eV.", "The mean index rises by 0.0903 from 656 to 486 nm, for an Abbe number of 23.1, which doesn't count, since the crystal absorbs at or near those wavelengths.", "Sunlight (AM1.5G) offers 11.3 mA/cm² above the band gap of 2.16 eV, of which a film 500 nm thick on a mirror, with no reflection at its front, absorbs 9.4 by direct transitions. With only the radiative loss of a perfect absorber with that gap, a film's efficiency would be 16.0%. That is as uncertain as the absorption near the edge.", "The shift exceeds the gap that it corrects, so the strength of the absorption near the edge is uncertain. Where that absorption is strong, the index is uncertain too, even at long wavelengths. In a magnet one shift for all transitions is crude, and those within an ion's own shell, which colour many such crystals, are missing. Its magnetic order, with its orbitals, has less symmetry than the given structure, and so adds to any difference between polarisations. Domains, or warmth, would average that part out.", "The remaining notes are on the crystal's structure and ground state.", "The magnetic order is undecided, since a last start reached a state below the one that is given, and no other orders were tried there.", "Relaxed from the opposed order's symmetrised structure and larger moments, the crystal reaches a state with parallel spins that lies 33 meV per Ag or Cu atom below the state that is given.", "Without a U, the gap in r²SCAN of a compound with moments on an open d shell can be several times too narrow."]}, "run_times": {"this_property": ["HSE06 single point with band energies (24 atoms, 24 k-points, bands at 5 k-points, spin-polarised): 2.1 min on 16 vCPUs (AMD EPYC).", "r²SCAN single point with independent-particle optics, 2 runs (24 atoms, 120 k-points, spin-polarised): 47 s (1 k-point for the optics, 28 empty bands) and 18 min (69 empty bands) on 16 vCPUs (AMD EPYC).", "Together these used 5.5 vCPU-hours."]}}